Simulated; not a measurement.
{"material": "Cd₀.₁₂₅Mg₀.₈₇₅S/Ge on Ge(110)", "family": "junctions between semiconductors of different families", "design": {"substrate": "Ge", "face": "110", "first": "Cd0.125Mg0.875S", "second": "Ge"}, "junction": "Cd₀.₁₂₅Mg₀.₈₇₅S/Ge on Ge(110)", "substrate": "Ge", "face": "110", "method": "VASP. Each layer is strained to the substrate's lattice and relaxed in r²SCAN+rVV10. Its band edges are HSE06's, plus the shift that spin–orbit coupling gives the valence edge in r²SCAN. A superlattice of the two, relaxed in r²SCAN, lines them up. An alloy's conduction edge is the centre of its lowest unfolded valley. Its valence edge comes from the centre of its cell's three top levels, split again by the standard three-band formula, with its parents' calculated splitting under this strain and the cell's own strength of spin–orbit coupling.", "check_against_measurements": {"summary": "Against 14 measured junctions between families, the barrier for holes missed by 0.38 eV on average and by up to 0.75. Ten have germanium or its tin alloy as one side, six of them from one laboratory, and all ten steps came out too large in size. Only two join a III–V to a II–VI, and both came out about 0.2 eV too small. The other two, with silicon and copper chloride, came out 0.6 eV too small, and silicon-rich layers were left out of these rules after that was seen. Ten were measured on (001), where the offset depends on the interface's make-up, and all were calculated on (110). Barriers for electrons missed by 0.34 on average, their changes were no better than predicting none, and the gaps weren't scored.", "properties": {"barrier for holes": {"bar": "missed, with values 0.38 eV off on average against a bar of 0.34, though its error in a change is 0.17 where predicting no change has 0.49", "least_change_taken_as_resolved": "0.65 eV"}}, "failed": {"barrier for electrons": "an error in a change of 0.34 eV, against a bar of 0.17 and 0.33 for predicting no change"}}, "limits": "The atoms are at rest and the interfaces abrupt. Each layer is taken as coherent and uniform, whether or not it could be grown so. This method's gaps are mostly too small, by up to about 0.3 eV in cubic III–V compounds, 0.5 in cubic II–VI ones and 0.9 in ZnO, so it can close a narrow gap that is really open. Real interfaces between families mix and dope each other, which is left out. Against the centre of the top levels in cells of 256 atoms, in r²SCAN without spin–orbit coupling, an alloy's valence edge was mostly within 0.04 eV, but up to 0.12 too low in alloys of very unlike anions, whose highest, partly localised level lay up to 0.18 above it. The small cell also mixes the valleys, so the conduction edge can lie 0.3 eV above the cell's lowest level, and is then uncertain by about 0.1.", "definition": "A barrier is the step in energy that a carrier meets in passing from the first layer into the second, as the mean of the superlattice's two interfaces. For electrons it is the second layer's conduction edge less the first's, and for holes the first layer's valence edge less the second's.", "barriers_eV": {"HSE06": {"electrons": -0.353, "holes": -2.903}, "HSE06 with spin–orbit coupling": {"electrons": -0.353, "holes": -2.986}}, "alignment_as_calculated": "of type I, with both carriers in the second layer, though its smaller barrier is near enough to zero for the method's error to change the type", "first_layer": {"material": "Cd0.125Mg0.875S", "cell": "one special quasirandom structure of 32 atoms", "unstrained_a_by_Vegards_law_A": 5.674, "mean_strain_in_plane_percent": -0.42, "strain_along_growth_axis_percent": 0.41, "mean_tensile_stress_in_plane_GPa": -0.4, "mean_bond_lengths_A": {"Cd–S": 2.531, "Mg–S": 2.443}, "band_gap_eV": {"HSE06": 4.069, "HSE06 with spin–orbit coupling": 4.055}, "HSE06_valleys_above_conduction_edge_eV": {"Γ": [0.0], "X": [0.63, 0.64, 0.62], "Δ": [0.82, 0.83, 0.81], "L": [1.77, 1.76, 1.73, 1.72]}, "splitting_of_top_two_valence_bands_from_its_parents_under_this_strain_eV": 0.026, "small_cells_own_highest_level_above_the_valence_edge_eV": 0.025, "structure_before_relaxing": {"cell_A": [[7.99, 0.0, 0.0], [0.0, 11.3, 0.0], [0.0, 0.0, 8.045]], "symbols": ["Cd", "S", "Mg", "S", "Mg", "S", "Cd", "S", "Mg", "S", "Mg", "S", "Mg", "S", "Mg", "S", "Mg", "S", "Mg", "S", "Mg", "S", "Mg", "S", "Mg", "S", "Mg", "S", "Mg", "S", "Mg", "S"], "positions_A": [[0.0, 0.0, 1.006], [0.0, 1.412, 3.017], [1.998, 2.825, 3.017], [1.998, 4.238, 1.006], [0.0, 0.0, 5.028], [0.0, 1.412, 7.039], [1.998, 2.825, 7.039], [1.998, 4.238, 5.028], [0.0, 5.65, 1.006], [0.0, 7.062, 3.017], [1.998, 8.475, 3.017], [1.998, 9.888, 1.006], [0.0, 5.65, 5.028], [0.0, 7.062, 7.039], [1.998, 8.475, 7.039], [1.998, 9.888, 5.028], [3.995, 0.0, 1.006], [3.995, 1.412, 3.017], [5.993, 2.825, 3.017], [5.993, 4.238, 1.006], [3.995, 0.0, 5.028], [3.995, 1.412, 7.039], [5.993, 2.825, 7.039], [5.993, 4.238, 5.028], [3.995, 5.65, 1.006], [3.995, 7.062, 3.017], [5.993, 8.475, 3.017], [5.993, 9.888, 1.006], [3.995, 5.65, 5.028], [3.995, 7.062, 7.039], [5.993, 8.475, 7.039], [5.993, 9.888, 5.028]]}, "structure_after_relaxing": {"cell_A": [[7.99, 0.0, 0.0], [0.0, 11.3, 0.0], [0.0, 0.0, 8.057]], "symbols": ["Cd", "S", "Mg", "S", "Mg", "S", "Cd", "S", "Mg", "S", "Mg", "S", "Mg", "S", "Mg", "S", "Mg", "S", "Mg", "S", "Mg", "S", "Mg", "S", "Mg", "S", "Mg", "S", "Mg", "S", "Mg", "S"], "positions_A": [[-0.01, -0.013, 1.016], [-0.001, 1.462, 3.079], [2.007, 2.842, 3.037], [1.999, 4.292, 1.074], [-0.003, -0.021, 5.014], [-0.055, 1.409, 6.983], [2.02, 2.847, 7.051], [2.003, 4.304, 4.979], [-0.011, 5.671, 1.02], [-0.004, 7.07, 3.024], [2.0, 8.46, 3.04], [2.053, 9.819, 1.007], [-0.009, 5.673, 5.024], [-0.002, 7.052, 7.048], [1.998, 8.455, 7.03], [1.996, 9.877, 5.034], [3.995, -0.008, 1.029], [3.996, 1.415, 3.024], [5.984, 2.852, 3.033], [5.991, 4.239, 1.007], [3.996, -0.015, 5.016], [4.062, 1.35, 7.05], [5.984, 2.855, 7.036], [5.988, 4.257, 5.034], [4.006, 5.675, 1.02], [4.0, 7.065, 3.027], [5.991, 8.462, 3.041], [5.927, 9.808, 1.011], [4.005, 5.676, 5.023], [3.995, 7.045, 7.044], [5.989, 8.456, 7.03], [5.992, 9.871, 5.031]]}}, "second_layer": {"material": "Ge", "cell": "four atoms", "unstrained_a_by_Vegards_law_A": 5.65, "mean_strain_in_plane_percent": 0.0, "strain_along_growth_axis_percent": -0.0, "mean_tensile_stress_in_plane_GPa": -0.1, "mean_bond_lengths_A": {"Ge–Ge": 2.447}, "band_gap_eV": {"HSE06": 0.812, "HSE06 with spin–orbit coupling": 0.716}, "HSE06_valleys_above_conduction_edge_eV": {"L": [-0.0, -0.0, 0.0, 0.0], "Γ": [0.09], "Δ": [0.24, 0.24, 0.24], "X": [0.44, 0.44, 0.44]}, "r2SCAN_splitting_of_top_two_valence_bands_eV": 0.0, "structure_before_relaxing": {"cell_A": [[3.995, 0.0, 0.0], [0.0, 5.65, 0.0], [0.0, 0.0, 3.995]], "symbols": ["Ge", "Ge", "Ge", "Ge"], "positions_A": [[0.0, 0.0, 0.999], [0.0, 1.412, 2.996], [1.998, 2.825, 2.996], [1.998, 4.238, 0.999]]}, "structure_after_relaxing": {"cell_A": [[3.995, 0.0, 0.0], [0.0, 5.65, 0.0], [0.0, 0.0, 3.995]], "symbols": ["Ge", "Ge", "Ge", "Ge"], "positions_A": [[0.0, 0.0, 0.999], [0.0, 1.412, 2.996], [1.998, 2.825, 2.996], [1.998, 4.238, 0.999]]}}, "superlattice_before_relaxing": {"cell_A": [[7.99, 0.0, 0.0], [0.0, 11.3, 0.0], [0.0, 0.0, 32.095]], "symbols": ["Cd", "S", "Mg", "S", "Mg", "S", "Cd", "S", "Mg", "S", "Mg", "S", "Mg", "S", "Mg", "S", "Mg", "S", "Mg", "S", "Mg", "S", "Mg", "S", "Mg", "S", "Mg", "S", "Mg", "S", "Mg", "S", "Cd", "S", "Mg", "S", "Mg", "S", "Cd", "S", "Mg", "S", "Mg", "S", "Mg", "S", "Mg", "S", "Mg", "S", "Mg", "S", "Mg", "S", "Mg", "S", "Mg", "S", "Mg", "S", "Mg", "S", "Mg", "S", "Ge", "Ge", "Ge", "Ge", "Ge", "Ge", "Ge", "Ge", "Ge", "Ge", "Ge", "Ge", "Ge", "Ge", "Ge", "Ge", "Ge", "Ge", "Ge", "Ge", "Ge", "Ge", "Ge", "Ge", "Ge", "Ge", "Ge", "Ge", "Ge", "Ge", "Ge", "Ge", "Ge", "Ge", "Ge", "Ge", "Ge", "Ge", "Ge", "Ge", "Ge", "Ge", "Ge", "Ge", "Ge", "Ge", "Ge", "Ge", "Ge", "Ge", "Ge", "Ge", "Ge", "Ge", "Ge", "Ge", "Ge", "Ge", "Ge", "Ge", "Ge", "Ge", "Ge", "Ge"], "positions_A": [[7.98, 11.287, 1.016], [7.989, 1.462, 3.079], [2.007, 2.842, 3.037], [1.999, 4.292, 1.074], [7.988, 11.279, 5.014], [7.935, 1.409, 6.983], [2.02, 2.847, 7.051], [2.003, 4.304, 4.979], [7.98, 5.671, 1.02], [7.986, 7.07, 3.024], [2.0, 8.46, 3.04], [2.053, 9.819, 1.007], [7.982, 5.673, 5.024], [7.988, 7.052, 7.048], [1.998, 8.455, 7.03], [1.996, 9.877, 5.034], [3.995, 11.292, 1.029], [3.996, 1.415, 3.024], [5.984, 2.852, 3.033], [5.991, 4.239, 1.007], [3.996, 11.285, 5.016], [4.062, 1.35, 7.05], [5.984, 2.855, 7.036], [5.988, 4.257, 5.034], [4.006, 5.675, 1.02], [4.0, 7.065, 3.027], [5.991, 8.462, 3.041], [5.927, 9.808, 1.011], [4.005, 5.676, 5.023], [3.995, 7.045, 7.044], [5.989, 8.456, 7.03], [5.992, 9.871, 5.031], [7.98, 11.287, 9.074], [7.989, 1.462, 11.136], [2.007, 2.842, 11.094], [1.999, 4.292, 9.132], [7.988, 11.279, 13.071], [7.935, 1.409, 15.041], [2.02, 2.847, 15.109], [2.003, 4.304, 13.037], [7.98, 5.671, 9.077], [7.986, 7.07, 11.081], [2.0, 8.46, 11.097], [2.053, 9.819, 9.065], [7.982, 5.673, 13.082], [7.988, 7.052, 15.106], [1.998, 8.455, 15.088], [1.996, 9.877, 13.091], [3.995, 11.292, 9.087], [3.996, 1.415, 11.082], [5.984, 2.852, 11.091], [5.991, 4.239, 9.064], [3.996, 11.285, 13.073], [4.062, 1.35, 15.108], [5.984, 2.855, 15.094], [5.988, 4.257, 13.091], [4.006, 5.675, 9.078], [4.0, 7.065, 11.085], [5.991, 8.462, 11.098], [5.927, 9.808, 9.068], [4.005, 5.676, 13.081], [3.995, 7.045, 15.102], [5.989, 8.456, 15.087], [5.992, 9.871, 13.088], [7.99, 0.0, 17.114], [7.99, 1.412, 19.111], [1.998, 2.825, 19.111], [1.998, 4.238, 17.114], [7.99, 0.0, 21.109], [7.99, 1.412, 23.106], [1.998, 2.825, 23.106], [1.998, 4.238, 21.109], [7.99, 0.0, 25.104], [7.99, 1.412, 27.102], [1.998, 2.825, 27.102], [1.998, 4.238, 25.104], [7.99, 0.0, 29.099], [7.99, 1.412, 31.097], [1.998, 2.825, 31.097], [1.998, 4.238, 29.099], [7.99, 5.65, 17.114], [7.99, 7.062, 19.111], [1.998, 8.475, 19.111], [1.998, 9.888, 17.114], [7.99, 5.65, 21.109], [7.99, 7.062, 23.106], [1.998, 8.475, 23.106], [1.998, 9.888, 21.109], [7.99, 5.65, 25.104], [7.99, 7.062, 27.102], [1.998, 8.475, 27.102], [1.998, 9.888, 25.104], [7.99, 5.65, 29.099], [7.99, 7.062, 31.097], [1.998, 8.475, 31.097], [1.998, 9.888, 29.099], [3.995, 0.0, 17.114], [3.995, 1.412, 19.111], [5.993, 2.825, 19.111], [5.993, 4.238, 17.114], [3.995, 0.0, 21.109], [3.995, 1.412, 23.106], [5.993, 2.825, 23.106], [5.993, 4.238, 21.109], [3.995, 0.0, 25.104], [3.995, 1.412, 27.102], [5.993, 2.825, 27.102], [5.993, 4.238, 25.104], [3.995, 0.0, 29.099], [3.995, 1.412, 31.097], [5.993, 2.825, 31.097], [5.993, 4.238, 29.099], [3.995, 5.65, 17.114], [3.995, 7.062, 19.111], [5.993, 8.475, 19.111], [5.993, 9.888, 17.114], [3.995, 5.65, 21.109], [3.995, 7.062, 23.106], [5.993, 8.475, 23.106], [5.993, 9.888, 21.109], [3.995, 5.65, 25.104], [3.995, 7.062, 27.102], [5.993, 8.475, 27.102], [5.993, 9.888, 25.104], [3.995, 5.65, 29.099], [3.995, 7.062, 31.097], [5.993, 8.475, 31.097], [5.993, 9.888, 29.099]]}, "superlattice_after_relaxing": {"cell_A": [[7.99, 0.0, 0.0], [0.0, 11.3, 0.0], [0.0, 0.0, 32.095]], "symbols": ["Cd", "S", "Mg", "S", "Mg", "S", "Cd", "S", "Mg", "S", "Mg", "S", "Mg", "S", "Mg", "S", "Mg", "S", "Mg", "S", "Mg", "S", "Mg", "S", "Mg", "S", "Mg", "S", "Mg", "S", "Mg", "S", "Cd", "S", "Mg", "S", "Mg", "S", "Cd", "S", "Mg", "S", "Mg", "S", "Mg", "S", "Mg", "S", "Mg", "S", "Mg", "S", "Mg", "S", "Mg", "S", "Mg", "S", "Mg", "S", "Mg", "S", "Mg", "S", "Ge", "Ge", "Ge", "Ge", "Ge", "Ge", "Ge", "Ge", "Ge", "Ge", "Ge", "Ge", "Ge", "Ge", "Ge", "Ge", "Ge", "Ge", "Ge", "Ge", "Ge", "Ge", "Ge", "Ge", "Ge", "Ge", "Ge", "Ge", "Ge", "Ge", "Ge", "Ge", "Ge", "Ge", "Ge", "Ge", "Ge", "Ge", "Ge", "Ge", "Ge", "Ge", "Ge", "Ge", "Ge", "Ge", "Ge", "Ge", "Ge", "Ge", "Ge", "Ge", "Ge", "Ge", "Ge", "Ge", "Ge", "Ge", "Ge", "Ge", "Ge", "Ge", "Ge", "Ge"], "positions_A": [[7.993, 11.271, 0.944], [7.991, 1.218, 3.184], [2.003, 2.56, 3.023], [1.999, 4.046, 1.029], [7.986, 11.01, 5.072], [7.929, 1.153, 7.021], [2.012, 2.597, 7.009], [2.006, 4.061, 4.942], [7.989, 5.485, 1.081], [7.987, 6.825, 3.11], [1.995, 8.209, 3.034], [2.028, 9.666, 1.039], [7.977, 5.408, 5.083], [7.988, 6.805, 7.078], [2.001, 8.202, 7.027], [2.001, 9.62, 5.034], [3.994, 11.126, 1.09], [3.996, 1.168, 3.124], [5.988, 2.567, 3.056], [5.993, 4.042, 1.047], [4.002, 11.019, 5.081], [4.059, 1.106, 7.076], [5.981, 2.596, 7.034], [5.984, 4.003, 5.037], [3.997, 5.487, 1.082], [4.0, 6.833, 3.105], [5.998, 8.213, 3.018], [5.964, 9.672, 1.03], [4.009, 5.42, 5.076], [3.995, 6.795, 7.076], [5.987, 8.202, 7.023], [5.992, 9.607, 5.023], [7.982, 11.034, 9.114], [7.986, 1.214, 11.17], [2.009, 2.575, 11.041], [1.997, 4.035, 9.095], [7.993, 11.026, 13.102], [7.96, 1.187, 15.09], [1.999, 2.786, 15.173], [1.999, 4.054, 12.948], [7.977, 5.41, 9.083], [7.98, 6.816, 11.082], [2.002, 8.191, 11.034], [2.058, 9.574, 9.037], [7.983, 5.393, 13.07], [7.989, 6.873, 15.073], [1.995, 8.315, 15.033], [1.997, 9.638, 12.989], [3.997, 11.038, 9.087], [3.995, 1.157, 11.077], [5.977, 2.583, 11.032], [5.991, 3.988, 9.039], [3.99, 11.033, 13.071], [4.024, 1.183, 15.072], [5.991, 2.644, 15.025], [5.987, 4.004, 13.007], [4.005, 5.411, 9.086], [4.002, 6.802, 11.094], [5.985, 8.205, 11.04], [5.925, 9.563, 9.038], [3.999, 5.395, 13.086], [3.995, 6.879, 15.081], [5.993, 8.318, 15.032], [5.991, 9.645, 12.993], [7.983, 0.091, 17.198], [7.983, 1.691, 19.07], [1.998, 3.092, 19.144], [1.998, 4.429, 17.116], [7.991, 0.263, 21.073], [7.992, 1.675, 23.078], [1.999, 3.087, 23.135], [1.998, 4.493, 21.138], [7.991, 0.261, 25.074], [7.991, 1.668, 27.071], [1.997, 3.082, 27.133], [1.998, 4.5, 25.132], [7.991, 0.266, 29.066], [7.992, 1.606, 31.092], [2.029, 2.956, 30.998], [2.002, 4.536, 29.116], [7.959, 5.778, 17.205], [7.987, 7.357, 19.092], [1.998, 8.766, 19.106], [1.996, 10.004, 17.006], [7.992, 5.907, 21.08], [7.991, 7.323, 23.085], [1.999, 8.738, 23.122], [1.998, 10.147, 21.12], [7.991, 5.914, 25.09], [7.991, 7.324, 27.09], [1.998, 8.739, 27.134], [1.998, 10.149, 25.125], [7.991, 5.944, 29.104], [7.99, 7.18, 31.207], [2.005, 8.566, 31.02], [2.006, 10.164, 29.143], [4.002, 0.089, 17.191], [4.003, 1.689, 19.066], [5.992, 3.115, 19.111], [5.992, 4.341, 17.0], [3.995, 0.264, 21.075], [3.995, 1.673, 23.084], [5.993, 3.087, 23.123], [5.993, 4.496, 21.123], [3.997, 0.261, 25.086], [3.996, 1.671, 27.086], [5.995, 3.083, 27.132], [5.994, 4.499, 25.126], [3.997, 0.289, 29.099], [3.994, 1.518, 31.208], [5.963, 2.954, 31.005], [5.99, 4.535, 29.119], [4.026, 5.779, 17.208], [3.999, 7.357, 19.093], [5.992, 8.769, 19.128], [5.994, 9.987, 17.021], [3.994, 5.907, 21.079], [3.995, 7.323, 23.083], [5.993, 8.737, 23.126], [5.993, 10.153, 21.132], [3.996, 5.913, 25.085], [3.996, 7.33, 27.078], [5.995, 8.739, 27.135], [5.994, 10.148, 25.127], [3.996, 5.947, 29.083], [3.997, 7.162, 31.192], [5.987, 8.567, 31.016], [5.986, 10.165, 29.141]]}, "run_times": ["r²SCAN+rVV10 relaxation of a strained layer in VASP, 2 runs (4 to 32 atoms): 65 to 1,981 s each on 16 vCPUs (AMD EPYC, Intel Xeon).", "r²SCAN and HSE06 levels of a strained layer in VASP, 2 runs (4 to 32 atoms): 246 to 1,273 s each on 16 vCPUs (AMD EPYC, Intel Xeon).", "r²SCAN levels of a strained layer, without and with spin–orbit coupling, in VASP, 2 runs (4 to 32 atoms): 62 to 792 s each on 16 vCPUs (AMD EPYC, Intel Xeon).", "r²SCAN relaxation of the superlattice in VASP, 2 runs (128 atoms): 4,454 to 4,527 s each on 60 vCPUs (AMD EPYC)."]}